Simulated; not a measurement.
{"formula": "KPuGeS3", "space_group": "P2_1/m", "property": "band gap", "method": {"name": "HSE06, without phonons or spin–orbit coupling", "program": "dft", "known_error": "We have no test on such magnets, and in our tests on four magnetic dioxides of actinides HSE06 missed the measured gap by 0.3 eV on average."}, "notes": ["The least direct gap is taken within one spin.", "HSE06 with spin–orbit coupling isn't set up here for magnets.", "Spin–orbit coupling, which is left out, splits a partly filled f shell, and may change this gap markedly.", "Coordinates of k are in the reciprocal axes of the conventional cell.", "The remaining notes are on the crystal's structure and ground state.", "A partly filled 5f shell has several states in r²SCAN, and a calculation can end in one that is up to 0.1 eV per atom above the lowest, with another gap and another ranking of the magnetic orders.", "r²SCAN puts the filled 5f levels of plutonium too high and the empty ones too low, so the real gap may be much wider than r²SCAN's.", "The ground state's two gaps alone don't show whether spin–orbit coupling has inverted the bands.", "r²SCAN+rVV10 can choose the wrong magnetic order, or give one to a crystal that really has none."], "caution": "The crystal's structure or ground state is in some doubt; see the notes after the results.", "structure": {"cell": {"a": 8.129, "b": 3.906, "c": 10.675, "beta": 105.2}, "sites": [["K", "2e", 0.2499, 0.25, 0.2887], ["Pu", "2e", 0.6541, 0.25, 0.1538], ["Ge", "2e", 0.13, 0.25, 0.5609], ["S", "2e", 0.0879, 0.25, 0.7662], ["S", "2e", 0.5938, 0.25, 0.8867], ["S", "2e", 0.6717, 0.25, 0.4214]], "relaxed_in": "r²SCAN+rVV10", "starting_structure": "a calculated one from the Alexandria database"}, "values": {"band_gap_eV": 1.44, "gap_type": "between opposite spins", "valence_top_at": "zone-boundary point k = (0.5, 0, −0.5)", "conduction_bottom_at": "Γ", "least_direct_gap_eV": 1.53, "least_direct_gap_at": "Γ", "band_gap_with_spin_orbit_eV": null}, "ground_state": {"method": "r²SCAN+rVV10", "program": "dft", "energy_above_hull_meV_per_atom": 85, "band_gap_eV": 0.63, "band_gap_with_spin_orbit_eV": 0.4, "magnetic_order": "ferromagnetic", "kind_of_order_is_decided_in_this_method": false}, "notes_on_the_results": {"notes": ["The valence top is in the majority spin, and the conduction bottom in the other.", "The remaining notes are on the crystal's structure and ground state.", "The ground state's moments on plutonium are the spins alone, without the orbital moments that spin–orbit coupling brings. The real moments on plutonium, and their order, may be quite different, or they may vanish.", "The magnetic order is undecided, since the lowest states are too close to rank with confidence.", "A run with spin–orbit coupling can settle in several states, so it was started both afresh and from the saved density of a run without the coupling. The start from the density gives the values with the coupling, since it ended 29 meV per Pu atom below the fresh start, which had a gap of 0.35 eV. These starts can't rule out a still lower state. Each run that read the density was on the DFT code, and its time includes a repeat of the run that saved it."]}, "run_times": {"this_property": ["HSE06 single point with band energies, 2 runs (12 atoms, 30 k-points, bands at 10 k-points, spin-polarised): 4.6 to 14 min each on 16 vCPUs.", "PBEsol+U single point, 2 runs (12 atoms, 12 k-points, spin-polarised): 13 to 49 s each on 4 vCPUs (Intel Xeon).", "PBEsol+U search for the lowest filling of the orbitals (12 atoms, 12 k-points, spin-polarised, light settings): 2.5 min on 4 vCPUs (Intel Xeon).", "Together these used 5.1 vCPU-hours."]}}